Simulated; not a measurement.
{"formula": "ScRhIrZn", "space_group": "Pmmm", "property": "plasma frequency and Fermi velocity", "method": {"name": "r²SCAN", "program": "The DFT code and BoltzTraP2 26.3.1", "known_error": "In our tests on 28 metals, its plasma frequencies missed the measured ones by 13% in the median and were mostly too high, most of all in the magnets Fe and FeSn, at 1.7 and 2.6 times the measured."}, "notes": ["BoltzTraP2 interpolated the bands from 540 irreducible k-points. The sums over the Fermi surface are at 300 K, without spin–orbit coupling. The plasma frequency is Drude's, unscreened. All electrons are taken to have one mean free path λ, which isn't calculated. Correlations that make electrons heavier are left out."], "structure": {"cell": {"a": 3.216, "b": 4.251, "c": 4.331}, "sites": [["Sc", "1a", 0, 0, 0], ["Rh", "1f", 0.5, 0.5, 0], ["Ir", "1d", 0.5, 0, 0.5], ["Zn", "1g", 0, 0.5, 0.5]], "relaxed_in": "r²SCAN", "starting_structure": "a calculated one from the Alexandria database"}, "values": {"plasma_frequency_eV": 5.45, "rms_fermi_velocity_1e5_m_per_s": 6.79, "resistivity_times_mean_free_path_1e-16_ohm_m2": 11.6, "lowest_plasma_frequency_eV": 5.01, "highest_plasma_frequency_eV": 5.9, "resistivity_times_mean_free_path_along_best_axis_1e-16_ohm_m2": 10.6, "resistivity_times_mean_free_path_along_worst_axis_1e-16_ohm_m2": 12.5}, "ground_state": {"method": "r²SCAN", "program": "dft", "energy_above_hull_meV_per_atom": 31, "magnetic_order": "none"}, "notes_on_the_results": {"notes": ["The plasma frequency is 5.90 eV along b, 5.41 along c and 5.01 along a, with a root mean square of 5.45. On their own k-mesh, these sums have 0.37 states per eV and atom at the Fermi level.", "The resistivity times λ is 10.6 × 10⁻¹⁶ Ω m² along b, 11.9 along c and 12.5 along a, with a harmonic mean of 11.6."]}, "run_times": {"this_property": ["r²SCAN single point with band energies, 3 runs (4 atoms, 756 k-points): from 10 s (bands at 216 k-points) to 12 s (bands at 320 k-points) on 4 vCPUs (AMD EPYC), summing to 34 s.", "BoltzTraP2, band interpolation and Boltzmann transport, 2 runs (4 atoms): 11 s (4 bands, 216 irreducible k-points) and 11 s (3 bands, 540 irreducible k-points) on 4 vCPUs (AMD EPYC).", "Together these used 3.7 vCPU-minutes."]}}